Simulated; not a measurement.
{"formula": "Mg14ZnAl", "space_group": "Amm2", "property": "Bader charges", "method": {"name": "r²SCAN, with Bader's analysis of the density", "program": "our DFT code", "known_error": "In our tests on over 100 crystals, our DFT code's and VASP's mean charges of an element differed by 0.01 e in the median, and by about 0.3 e at most, in perchlorates, where our DFT code's match a calculation with all the electrons."}, "notes": ["A Bader charge is not an oxidation state: in a salt it's usually smaller, and in an alloy it also counts how the atoms share the space.", "Our own script averages the atoms' charges, and gives any maximum of the density on a bond between two like atoms of a non-metal or metalloid to those atoms.", "Electrons between the atoms, as in an electride, count as an atom's unless the density has a maximum there."], "caution": "Some of these results are doubtful; see the notes after them.", "structure": {"cell": {"a": 10.099, "b": 6.29, "c": 10.81}, "sites": [["Mg", "2a", 0, 0, 0], ["Mg", "2a", 0, 0, 0.5004], ["Mg", "4c", 0.2521, 0, 0.1675], ["Mg", "4c", 0.2536, 0, 0.6673], ["Mg", "4d", 0, 0.2497, 0.7525], ["Mg", "4e", 0.5, 0.2498, 0.247], ["Mg", "8f", 0.2628, 0.2485, 0.4209], ["Zn", "2b", 0.5, 0, 0.5045], ["Al", "2b", 0.5, 0, 0.0028]], "relaxed_in": "r²SCAN", "starting_structure": "a calculated one from the Alexandria database"}, "values": {"mean_charges_e": {"Mg": null, "Zn": -2.92, "Al": -3.16}, "mean_basin_volumes_Å3": {"Mg": 14.0, "Zn": 45.7, "Al": 50.5}, "electrons_outside_the_atoms_per_formula_unit": null}, "ground_state": {"method": "r²SCAN", "program": "our DFT code", "energy_above_hull_meV_per_atom": 32, "magnetic_order": "none"}, "notes_on_the_results": {"notes": ["The density has maxima away from the nuclei, whose 5.29 electrons per formula unit belong to no atom.", "Some are so faint that a small change of the density could remove them. Mg has +0.81 e with them and about +0.70 without, so its charge is not settled.", "The basins leave out 15% of the cell, where the density is under 0.001 electrons per bohr³ or belongs to no atom."]}, "run_times": {"this_property": ["Our DFT code, r²SCAN single point with Bader charges (16 atoms, 648 k-points): 44 s on 16 vCPUs (AMD EPYC)."]}}